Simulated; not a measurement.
{"subject": "A step of wet etching: the Si–Si bond of SiH₂(OH)–SiH(SiH₃)₂, attacked in water by F⁻, with 3 further water molecules", "context": "The cluster is a free molecule that stands for one site of silicon, with no lattice to hold it. The etchant is met in ammonium fluoride and buffered HF. Clusters and etchants are crossed systematically, so this needn't be a workable etch, and one step's rate isn't a film's etch rate.", "cluster_smiles": "O[SiH2:1][SiH:2]([SiH3])[SiH3]", "etchant_smiles": "[F-:3]", "numbered_atoms": "1 is the centre, 2 leaves it, and 3 or an atom like it attacks. Protons on N, O, S and halogens are free to move, so the names are of the starting forms.", "total_charge": -1, "method": {"search": "A learned potential (OrbMol-v2), with a correction for the solvent that we fitted to DFT, searched at random for the complexes, intermediates and saddles, with protons passing directly or by way of the other molecules. It kept only paths on which the named etchant breaks the named bond, though a water may bind the centre too, and which leave the cluster's other bonds whole. So an attack by another of the molecules, on another bond or on a capping group may be faster. Most of that search ran on a quicker network that we taught to copy the potential, which then refined the lowest. All structures are closed shells, so no path by way of radicals, or of the solid's own electrons and holes, was searched.", "structures_and_vibrations": "B3LYP-D4 in PySCF, in a C-PCM continuum of water with SMD's radii (but at least 2 Å for metals), then converged the lowest candidates, followed each saddle downhill to both its ends by relaxations in short steps, and gave the vibrations, by differences of its forces. Its basis is def2-SVP on H to F, and def2-TZVP on heavier atoms without the main groups' f functions, with diffuse functions on N, chalcogens and halogens. Every structure, vibration and energy here is from DFT or beyond. ", "energies": "Final energies are single points by PySCF, in the def2-TZVPD basis with density fitting, in SMD's continuum of water at 25 °C, with SMD18's radii for Br and I and at least 2 Å for each metal. Elements past Kr have def2's scalar-relativistic core potentials, and there is no other relativity, no spin–orbit coupling and no counterpoise correction. The second continuum is C-PCM, with 1.2 times the van der Waals radii (1.32 Å for H, and at least 2.4 Å for metals) and no surface tensions. The values in a vacuum are on the same structures. There most ions with two or more negative charges don't bind their last electrons, which only the basis holds in. CCSD(T) is a composite estimate of its basis limit in a vacuum, with ωB97M-V's solvation energy added: Hartree–Fock in quadruple zeta, MP2's correlation extrapolated from triple and quadruple zeta (both by PySCF), and Psi4's DLPNO-CCSD(T) less its local MP2 in triple zeta, with its normal cut-offs, but for a tight one on pairs and looser ones on triples. The bases are jun-cc-pV(n+d)Z for H, B to F and Al to Cl, cc-pwCVnZ for the d block, and aug-cc-pwCVnZ less its highest diffuse shell for the heavier p block, with core potentials from Cu on. The d block's outer cores and the heavier p block's d shells are correlated, and other cores are frozen. On 14 small reactions of ours, the local approximation was 0.014 eV (0.6% of their mean size) from canonical CCSD(T) on average, and at most 0.04 eV (3%), and bound every complex a little too weakly.", "charges_and_bond_orders": "Charges, Wiberg's bond orders (both in intrinsic atomic orbitals) and frontier levels are ωB97M-V's in SMD. Atoms are numbered by their lines in that point's own structure, and angles are in degrees.", "free_energies": "A free energy adds to each method's energy the zero-point and thermal terms of a rigid rotor and harmonic oscillator, with Grimme's free-rotor entropy for soft modes, at 1 mol/L. Each state is the lowest arrangement that was found for it, with no symmetry number or entropy of conformers, so values are for one bond. Changes of conformer and of hydrogen bonds, the moves of protons away from an intermediate's centre or within the reactants' and products' complexes, and a metal's uptake of water are all taken to be fast.", "barriers_and_rates": "The barrier is the largest rise in free energy along the path, from the separate reactants, their complex, or any intermediate that is reached before that rise's top. B3LYP-D4, with estimated thermal terms, judges which minima off the path are so reached. But where such a minimum seemed deep enough to raise the barrier, and its way in lay within about 30 kJ/mol of that top, ωB97M-V at 25 °C settles it for all methods. Every method's barrier is along the path that is lowest by ωB97M-V, which needn't be its own lowest. Rates are Eyring's, with no tunnelling or recrossing. The continuum is that of pure water at 25 °C at every temperature, which is a rough stand-in for a hot or concentrated bath, and its own entropy is counted in the energy. Bringing molecules together costs a gas's entropy here, so a barrier from the separate reactants probably grows too fast with temperature, by roughly 15 kJ/mol in 100 K, and these rates give no reliable activation energy."}, "known_errors": "These calculations missed their check against measurements, in every method. On 31 measured rates of molecules in water, ωB97M-V's barriers are 13 kJ/mol (17%) off on average, which is over a hundredfold in rate. It orders 49 of 53 clearly different pairs of molecules' rates rightly, but its differences are about as far off as the measured ones are large. Against 19 etch rates of Si, Ge and their compounds, each taken as one site's barrier, it's 27 kJ/mol (30%) off, and orders only 16 of 21 clear pairs rightly, so it doesn't predict selectivities. Its 22 activation energies are 30 kJ/mol (51%) too low on average. No molecule tested an oxidation, fluoride's attack on Si, or any bond of Si or Ge but Si–O, and nothing tested HfO₂, ZrO₂, a low-k film or any III–V compound but AlN. For Si–Si and Si–H bonds, ωB97M-V's barriers are 4 kJ/mol (5%) off on average against five etch rates of silicon, in baths with no oxidant. In our own tests, three new searches in place of the one, with an earlier and less thorough way of following them up, moved 102 barriers by 4 kJ/mol (6%) on average, 13 of them by over 10, and by at most 26. Converging and vibrating the structures again in a triple-zeta basis on every atom moved 21 smaller cases' barriers by 1.2 kJ/mol (1.4%) on average, and by at most 4. The forces leave out the grid's response. Adding it, on a finer grid, moved 34 structures' free energies by 0.3 kJ/mol on average (0.4% of a typical barrier), and by at most 3.", "separate_reactants": {"about": "The zero of every level is the cluster alone at 1 mol/L, and the etchant together with its waters at 1 mol/L, each in the continuum.", "cluster": {"centre": "Si2", "centre's_charge": 0.9, "centre's_neighbours": [{"atoms": "Si2–Si3", "group": "SiH(Si)(Si), which leaves", "length_ang": 2.35, "bond_order": 0.95, "charge": -0.05}, {"atoms": "Si2–O1", "group": "OH", "length_ang": 1.669, "bond_order": 0.75, "charge": -0.91, "hydrogen_bonds_accepted": 0, "angle_from_the_leaving_atom": 111}, {"atoms": "Si2–H7", "group": "H", "length_ang": 1.483, "bond_order": 0.93, "charge": -0.15, "angle_from_the_leaving_atom": 112}, {"atoms": "Si2–H8", "group": "H", "length_ang": 1.489, "bond_order": 0.9, "charge": -0.17, "angle_from_the_leaving_atom": 111}], "highest_filled_eV": -9.493, "lowest_empty_eV": 0.696}, "etchant_with_its_waters": {"molecules": "F⁻ + 3 H₂O", "highest_filled_eV": -11.043, "imaginary_modes_counted_as_real_per_cm": ["44i"]}}, "mechanism": "associative: the centre takes a new group, and the bond breaks afterwards", "lowest_path_found": [{"point": "the reactants' complex", "molecules": "Si₄H₁₀O + F⁻ + 3 H₂O", "free_energy_at_25_C_kJ_per_mol": {"ωB97M-V": 21.1, "PBE0-D3(BJ)": 18.9, "r²SCAN-D4": 14.9, "LC-ωPBE-D3(BJ)": 24.7, "CCSD(T)": 23.5, "ωB97M-V in C-PCM": 21.9}, "energy_without_thermal_terms_by_ωB97M-V_kJ_per_mol": -48.1, "centre": "Si2", "centre's_charge": 0.89, "centre's_neighbours": [{"atoms": "Si2–Si3", "group": "SiH(Si)(Si), which leaves", "length_ang": 2.354, "bond_order": 0.94, "charge": -0.06}, {"atoms": "Si2–O1", "group": "OH", "length_ang": 1.652, "bond_order": 0.78, "charge": -0.93, "hydrogen_bonds_accepted": 1, "angle_from_the_leaving_atom": 114}, {"atoms": "Si2–H11", "group": "H", "length_ang": 1.491, "bond_order": 0.9, "charge": -0.17, "angle_from_the_leaving_atom": 109}, {"atoms": "Si2–H12", "group": "H", "length_ang": 1.487, "bond_order": 0.92, "charge": -0.16, "angle_from_the_leaving_atom": 109}]}, {"point": "saddle 1", "what": "Between the two ends of its descents, Si2–F6 forms.", "unstable_mode_per_cm": "109i", "that_mode_mostly_changes": ["Si2–F6"], "free_energy_at_25_C_kJ_per_mol": {"ωB97M-V": 35.8, "PBE0-D3(BJ)": 41.8, "r²SCAN-D4": 34.9, "LC-ωPBE-D3(BJ)": 45.2, "CCSD(T)": 43.8, "ωB97M-V in C-PCM": 35.8}, "energy_without_thermal_terms_by_ωB97M-V_kJ_per_mol": -37.1, "centre": "Si2", "centre's_charge": 0.93, "centre's_neighbours": [{"atoms": "Si2–Si3", "group": "SiH(Si)(Si), which leaves", "length_ang": 2.348, "bond_order": 0.92, "charge": -0.04}, {"atoms": "Si2–O1", "group": "OH", "length_ang": 1.684, "bond_order": 0.72, "charge": -0.92, "hydrogen_bonds_accepted": 0, "angle_from_the_leaving_atom": 119}, {"atoms": "Si2–F6", "group": "F", "length_ang": 2.171, "bond_order": 0.19, "charge": -0.67, "hydrogen_bonds_accepted": 2, "angle_from_the_leaving_atom": 84}, {"atoms": "Si2–H11", "group": "H", "length_ang": 1.486, "bond_order": 0.89, "charge": -0.19, "angle_from_the_leaving_atom": 117}, {"atoms": "Si2–H12", "group": "H", "length_ang": 1.517, "bond_order": 0.83, "charge": -0.24, "angle_from_the_leaving_atom": 98}]}, {"point": "intermediate 1", "what": "an adduct", "molecules": "Si₄H₁₀OF⁻ + 3 H₂O", "free_energy_at_25_C_kJ_per_mol": {"ωB97M-V": 29.3, "PBE0-D3(BJ)": 34.1, "r²SCAN-D4": 30.0, "LC-ωPBE-D3(BJ)": 38.3, "CCSD(T)": 35.7, "ωB97M-V in C-PCM": 22.4}, "energy_without_thermal_terms_by_ωB97M-V_kJ_per_mol": -44.5, "centre": "Si2", "centre's_charge": 0.96, "centre's_neighbours": [{"atoms": "Si2–Si3", "group": "SiH(Si)(Si), which leaves", "length_ang": 2.365, "bond_order": 0.91, "charge": -0.06}, {"atoms": "Si2–O1", "group": "OH", "length_ang": 1.84, "bond_order": 0.48, "charge": -0.87, "hydrogen_bonds_accepted": 2, "angle_from_the_leaving_atom": 94}, {"atoms": "Si2–F6", "group": "F", "length_ang": 1.794, "bond_order": 0.4, "charge": -0.7, "hydrogen_bonds_accepted": 0, "angle_from_the_leaving_atom": 88}, {"atoms": "Si2–H11", "group": "H", "length_ang": 1.489, "bond_order": 0.89, "charge": -0.2, "angle_from_the_leaving_atom": 120}, {"atoms": "Si2–H12", "group": "H", "length_ang": 1.493, "bond_order": 0.89, "charge": -0.2, "angle_from_the_leaving_atom": 120}]}, {"point": "saddle 2", "what": "Between the two ends of its descents, Si2–Si3 breaks.", "unstable_mode_per_cm": "73i", "that_mode_mostly_changes": ["Si2–Si3"], "free_energy_at_25_C_kJ_per_mol": {"ωB97M-V": 27.6, "PBE0-D3(BJ)": 36.4, "r²SCAN-D4": 31.8, "LC-ωPBE-D3(BJ)": 57.1, "CCSD(T)": 37.9, "ωB97M-V in C-PCM": 19.5}, "energy_without_thermal_terms_by_ωB97M-V_kJ_per_mol": -43.3, "note": "By ωB97M-V, with the thermal terms, it lies under a neighbouring minimum, and so is no barrier from that side.", "centre": "Si2", "centre's_charge": 1.36, "centre's_neighbours": [{"atoms": "Si2–Si3", "group": "SiH(Si)(Si), which leaves", "length_ang": 3.143, "bond_order": 0.25, "charge": -0.4}, {"atoms": "Si2–O1", "group": "OH", "length_ang": 1.646, "bond_order": 0.76, "charge": -0.91, "hydrogen_bonds_accepted": 1, "angle_from_the_leaving_atom": 89}, {"atoms": "Si2–F6", "group": "F", "length_ang": 1.657, "bond_order": 0.55, "charge": -0.62, "hydrogen_bonds_accepted": 0, "angle_from_the_leaving_atom": 168}, {"atoms": "Si2–H11", "group": "H", "length_ang": 1.472, "bond_order": 0.87, "charge": -0.2, "angle_from_the_leaving_atom": 82}, {"atoms": "Si2–H12", "group": "H", "length_ang": 1.472, "bond_order": 0.86, "charge": -0.21, "angle_from_the_leaving_atom": 68}], "other_imaginary_modes_counted_as_real_per_cm": ["15i"]}, {"point": "intermediate 2", "what": "an intermediate with the bond broken and a new group on the centre", "molecules": "SiH₃OF + Si₃H₇⁻ + 3 H₂O", "free_energy_at_25_C_kJ_per_mol": {"ωB97M-V": 17.4, "PBE0-D3(BJ)": 24.2, "r²SCAN-D4": 17.3, "LC-ωPBE-D3(BJ)": 46.6, "CCSD(T)": 25.4, "ωB97M-V in C-PCM": 10.4}, "energy_without_thermal_terms_by_ωB97M-V_kJ_per_mol": -52.5, "centre": "Si2", "centre's_charge": 1.44, "centre's_neighbours": [{"atoms": "Si2–Si3", "group": "SiH(Si)(Si), which leaves", "length_ang": 4.39, "bond_order": 0, "charge": -0.45}, {"atoms": "Si2–O1", "group": "OH", "length_ang": 1.62, "bond_order": 0.84, "charge": -0.94, "hydrogen_bonds_accepted": 0, "angle_from_the_leaving_atom": 86}, {"atoms": "Si2–F6", "group": "F", "length_ang": 1.638, "bond_order": 0.58, "charge": -0.59, "hydrogen_bonds_accepted": 1, "angle_from_the_leaving_atom": 83}, {"atoms": "Si2–H11", "group": "H", "length_ang": 1.472, "bond_order": 0.87, "charge": -0.21, "angle_from_the_leaving_atom": 45}, {"atoms": "Si2–H12", "group": "H", "length_ang": 1.474, "bond_order": 0.89, "charge": -0.18, "angle_from_the_leaving_atom": 159}]}, {"point": "saddle 3", "what": "Between the two ends of its descents, H10 moves from O1 to Si3.", "unstable_mode_per_cm": "898i", "that_mode_mostly_changes": ["O1–H10", "Si3–H10"], "free_energy_at_25_C_kJ_per_mol": {"ωB97M-V": 29.8, "PBE0-D3(BJ)": 32.5, "r²SCAN-D4": 18.4, "LC-ωPBE-D3(BJ)": 53.4, "CCSD(T)": 35.0, "ωB97M-V in C-PCM": 24.3}, "energy_without_thermal_terms_by_ωB97M-V_kJ_per_mol": -29.4, "centre": "Si2", "centre's_charge": 1.43, "centre's_neighbours": [{"atoms": "Si2–Si3", "group": "SiH(Si)(Si), which leaves", "length_ang": 4.158, "bond_order": 0, "charge": -0.24}, {"atoms": "Si2–O1", "group": "OH", "length_ang": 1.613, "bond_order": 0.86, "charge": -0.95, "hydrogen_bonds_accepted": 2, "angle_from_the_leaving_atom": 39}, {"atoms": "Si2–F6", "group": "F", "length_ang": 1.636, "bond_order": 0.59, "charge": -0.61, "hydrogen_bonds_accepted": 0, "angle_from_the_leaving_atom": 107}, {"atoms": "Si2–H11", "group": "H", "length_ang": 1.478, "bond_order": 0.88, "charge": -0.2, "angle_from_the_leaving_atom": 143}, {"atoms": "Si2–H12", "group": "H", "length_ang": 1.48, "bond_order": 0.87, "charge": -0.21, "angle_from_the_leaving_atom": 76}], "other_changing_bonds": [{"atoms": "O1–H10", "length_ang": 1.218, "bond_order": 0.41}, {"atoms": "Si3–H10", "length_ang": 1.86, "bond_order": 0.5}]}, {"point": "the products' complex", "molecules": "SiH₂OF⁻ + Si₃H₈ + 3 H₂O", "free_energy_at_25_C_kJ_per_mol": {"ωB97M-V": -59.0, "PBE0-D3(BJ)": -38.0, "r²SCAN-D4": -56.2, "LC-ωPBE-D3(BJ)": -39.0, "CCSD(T)": -54.3, "ωB97M-V in C-PCM": -59.8}, "energy_without_thermal_terms_by_ωB97M-V_kJ_per_mol": -123.3, "centre": "Si2", "centre's_charge": 1.4, "centre's_neighbours": [{"atoms": "Si2–Si3", "group": "SiH₂(Si)(Si), which leaves", "length_ang": 4.534, "bond_order": 0, "charge": 0.2}, {"atoms": "Si2–O1", "group": "O", "length_ang": 1.581, "bond_order": 1.01, "charge": -1.07, "hydrogen_bonds_accepted": 2}, {"atoms": "Si2–F6", "group": "F", "length_ang": 1.649, "bond_order": 0.56, "charge": -0.61, "hydrogen_bonds_accepted": 0}, {"atoms": "Si2–H11", "group": "H", "length_ang": 1.49, "bond_order": 0.85, "charge": -0.23}, {"atoms": "Si2–H12", "group": "H", "length_ang": 1.489, "bond_order": 0.85, "charge": -0.24}], "imaginary_modes_counted_as_real_per_cm": ["29i"]}], "barrier": {"at_25_C_kJ_per_mol": {"ωB97M-V": 35.8, "PBE0-D3(BJ)": 41.8, "r²SCAN-D4": 34.9, "LC-ωPBE-D3(BJ)": 57.1, "CCSD(T)": 43.8, "ωB97M-V in C-PCM": 35.8}, "range_over_the_methods_kJ_per_mol": 22.2, "that_range_as_percent_of_ωB97M-V's_barrier": 62, "by_ωB97M-V_it_runs": "from the separate reactants to saddle 1", "its_parts_by_ωB97M-V_kJ_per_mol": {"energy_in_a_vacuum": -109.1, "the_continuum": 72.0, "zero_point_energy": 13.5, "thermal_enthalpy": -3.5, "minus_T_times_entropy": 62.9}, "the_same_rise_by_the_structures'_B3LYP-D4_kJ_per_mol": 53.5}, "rates": [{"celsius": 25, "barrier_by_ωB97M-V_kJ_per_mol": 35.8, "log10_of_the_rate_per_second_with_1_mol_per_L_of_etchant": {"ωB97M-V": 6.5, "PBE0-D3(BJ)": 5.5, "r²SCAN-D4": 6.7, "LC-ωPBE-D3(BJ)": 2.8, "CCSD(T)": 5.1, "ωB97M-V in C-PCM": 6.5}, "log10_of_the_dilute_rate_constant_from_the_separate_reactants_by_ωB97M-V_L_per_mol_s": 6.5}, {"celsius": 80, "barrier_by_ωB97M-V_kJ_per_mol": 47.1, "log10_of_the_rate_per_second_with_1_mol_per_L_of_etchant": {"ωB97M-V": 5.9, "PBE0-D3(BJ)": 5.0, "r²SCAN-D4": 6.0, "LC-ωPBE-D3(BJ)": 2.8, "CCSD(T)": 4.7, "ωB97M-V in C-PCM": 5.9}}], "net_reaction": {"about": "That bond's reaction with the neutral reagent, between separate molecules in the continuum with no explicit water, each at 1 mol/L but for water, which is pure. Against eight measured equilibria, ωB97M-V's net reactions are 28 kJ/mol (109%) too favourable for the four in which HF replaces a borate's OH, and 6 (47%) off on average for the rest. Against the NBS tables (Wagman et al., J. Phys. Chem. Ref. Data 11, Suppl. 2, 1982), ωB97M-V in SMD hydrates a lone HF 14 kJ/mol (43%) too weakly, and a water 4 kJ/mol (16%) too strongly, which by itself makes the side with HF too high.", "smiles": "F + O[SiH2][SiH]([SiH3])[SiH3] >> O[SiH2]F + [SiH3][SiH2][SiH3]", "free_energy_at_25_C_kJ_per_mol": {"ωB97M-V": -143.5, "PBE0-D3(BJ)": -119.9, "r²SCAN-D4": -137.2, "LC-ωPBE-D3(BJ)": -127.0, "CCSD(T)": -138.9, "ωB97M-V in C-PCM": -145.3}, "energy_without_thermal_terms_by_ωB97M-V_kJ_per_mol": -134.8}, "starts_in_the_search": 9627, "series": ["SiH₂(OH) bound to a larger piece of Si or SiGe, in which what changes is the group that leaves", "SiH₂(OH)–SiH(SiH₃)₂ with each etchant"], "structures_ang": {"the separate cluster": ["O -2.489 -0.403 0.889", "Si -1.088 -1.199 1.327", "Si 0.776 -0.273 0.235", "Si 0.609 -0.660 -2.073", "Si 0.843 2.036 0.646", "H -2.704 -0.329 -0.053", "H -1.002 -1.022 2.797", "H -1.198 -2.654 1.030", "H 2.016 -0.917 0.757", "H 1.746 -0.039 -2.804", "H 0.600 -2.118 -2.365", "H -0.656 -0.070 -2.585", "H -0.385 2.672 0.101", "H 0.909 2.314 2.106", "H 2.024 2.662 -0.007"], "the reactants' complex": ["O -0.706 1.251 1.618", "Si -1.786 1.284 0.368", "Si -1.435 -0.401 -1.238", "Si -1.431 -2.556 -0.304", "Si 0.526 -0.141 -2.499", "F 1.727 1.394 1.080", "O -0.120 -1.134 3.027", "O 1.787 3.090 -0.900", "O 2.183 -1.148 1.381", "H 0.287 1.335 1.400", "H -1.775 2.610 -0.314", "H -3.131 1.091 0.971", "H -2.588 -0.324 -2.186", "H -2.445 -2.690 0.775", "H -1.739 -3.561 -1.357", "H -0.095 -2.878 0.259", "H 0.548 1.166 -3.207", "H 1.726 -0.233 -1.628", "H 0.613 -1.222 -3.519", "H -0.478 -0.310 2.635", "H 0.700 -1.274 2.504", "H 1.785 2.448 -0.139", "H 1.853 3.962 -0.487", "H 1.940 -1.583 0.549", "H 2.052 -0.175 1.208"], "saddle 1": ["O 0.743 1.468 2.629", "Si -0.408 0.341 2.137", "Si 0.088 -1.058 0.318", "Si -0.417 -3.281 0.870", "Si 2.411 -0.963 0.002", "F -0.725 1.851 0.610", "O -1.090 1.287 -3.269", "O -2.831 1.481 -0.991", "O 0.691 2.410 -1.508", "H 0.749 2.238 2.039", "H -1.840 0.639 2.396", "H -0.124 -0.648 3.251", "H -0.569 -0.733 -0.978", "H -0.149 -4.209 -0.264", "H -1.847 -3.444 1.253", "H 0.410 -3.728 2.024", "H 2.884 -1.922 -1.035", "H 2.846 0.399 -0.415", "H 3.108 -1.290 1.275", "H -0.373 1.652 -2.693", "H -0.870 0.350 -3.374", "H -2.360 1.374 -1.843", "H -2.095 1.608 -0.346", "H 1.557 1.985 -1.426", "H 0.211 2.192 -0.663"], "intermediate 1": ["O -1.442 0.449 -0.707", "Si -0.645 -1.204 -0.573", "Si 1.503 -0.373 -1.106", "Si 2.719 -1.836 -2.475", "Si 2.736 -0.136 0.874", "F 0.106 -2.816 -0.339", "O -0.724 2.241 1.155", "O -3.961 0.620 0.374", "O -3.043 2.148 2.604", "H -1.397 0.841 -1.593", "H -1.105 -1.237 0.843", "H -1.504 -1.772 -1.654", "H 1.490 0.970 -1.764", "H 3.085 -3.075 -1.735", "H 3.985 -1.223 -2.967", "H 1.935 -2.247 -3.674", "H 2.827 -1.443 1.582", "H 4.127 0.347 0.645", "H 2.081 0.829 1.803", "H 0.072 1.897 1.588", "H -0.941 1.576 0.442", "H -3.080 0.534 -0.066", "H -3.758 1.124 1.190", "H -2.910 1.592 3.386", "H -2.154 2.193 2.169"], "saddle 2": ["O 1.874 0.481 1.085", "Si 2.012 1.377 -0.289", "Si -0.021 -0.554 -1.708", "Si -0.592 0.700 -3.616", "Si -2.030 -0.177 -0.537", "F 2.897 2.645 0.309", "O 1.357 -2.129 1.255", "O -0.620 -1.744 3.114", "O -0.303 0.969 2.763", "H 1.689 -0.500 1.049", "H 2.913 0.848 -1.326", "H 0.794 2.081 -0.722", "H -0.387 -1.927 -2.262", "H 0.401 0.549 -4.730", "H -0.603 2.169 -3.322", "H -1.918 0.444 -4.270", "H -3.327 -0.149 -1.294", "H -2.258 -1.188 0.544", "H -2.004 1.139 0.182", "H 0.619 -2.093 1.916", "H 0.939 -2.398 0.421", "H -0.574 -0.757 3.068", "H -0.335 -1.970 4.013", "H 0.485 0.892 2.177", "H -1.008 1.291 2.179"], "intermediate 2": ["O 2.014 -0.615 1.846", "Si 0.954 0.471 2.411", "Si -0.620 0.554 -1.687", "Si -2.141 2.082 -0.742", "Si 1.161 2.062 -2.008", "F -0.473 -0.262 2.743", "O 0.076 -3.850 0.288", "O 1.668 -1.723 -0.507", "O -1.733 -1.799 0.577", "H 1.903 -1.024 0.929", "H 0.619 1.530 1.445", "H 1.451 0.973 3.705", "H -1.162 0.598 -3.107", "H -3.533 1.530 -0.693", "H -2.295 3.421 -1.400", "H -1.808 2.400 0.682", "H 1.852 2.401 -0.725", "H 0.849 3.390 -2.631", "H 2.236 1.485 -2.878", "H -0.636 -3.184 0.467", "H 0.334 -4.183 1.161", "H 1.193 -2.555 -0.266", "H 0.960 -1.155 -0.901", "H -1.508 -1.349 1.410", "H -1.361 -1.199 -0.117"], "saddle 3": ["O -0.162 1.290 1.396", "Si -0.976 1.864 2.666", "Si -1.573 -0.165 -0.914", "Si -0.290 -0.206 -2.885", "Si -1.757 -2.464 -0.460", "F -1.010 0.744 3.858", "O 1.838 2.421 -0.198", "O 1.571 -0.850 1.584", "O 3.149 -0.080 -0.533", "H -0.785 0.762 0.493", "H -0.307 3.038 3.267", "H -2.398 2.126 2.349", "H -2.949 0.187 -1.430", "H 1.054 -0.809 -2.630", "H -0.024 1.160 -3.429", "H -0.868 -0.986 -4.023", "H -0.443 -2.994 0.018", "H -2.730 -2.751 0.639", "H -2.161 -3.349 -1.596", "H 2.354 1.607 -0.386", "H 1.120 2.102 0.392", "H 0.937 -0.093 1.576", "H 1.032 -1.628 1.378", "H 2.599 -0.447 0.204", "H 2.780 -0.480 -1.336"], "the products' complex": ["O 0.952 1.636 0.149", "Si 1.049 2.299 1.581", "Si -0.270 -2.015 1.119", "Si -0.826 -2.362 -1.136", "Si -1.864 -0.615 2.119", "F 0.884 1.198 2.797", "O -0.975 1.845 -1.603", "O 0.846 0.627 -3.398", "O 2.533 0.070 -1.215", "H 1.098 -1.446 1.234", "H 2.373 2.913 1.882", "H -0.036 3.277 1.867", "H -0.275 -3.332 1.816", "H -1.271 -1.095 -1.768", "H -1.945 -3.339 -1.223", "H 0.326 -2.899 -1.909", "H -1.611 -0.425 3.571", "H -1.902 0.712 1.454", "H -3.206 -1.243 1.965", "H -1.642 1.181 -1.376", "H -0.277 1.771 -0.877", "H 0.138 1.060 -2.872", "H 1.490 0.348 -2.709", "H 2.453 -0.821 -0.844", "H 1.957 0.654 -0.625"]}, "run_times": ["search by a learned potential (OrbMol-v2) plus a model of solvation (25 atoms): 879 s on 32 vCPUs (AMD EPYC).", "convergence of saddles, with the descents to their ends, by B3LYP-D4 in C-PCM water, in PySCF, 3 runs (25 atoms): 460 to 693 s each on 8 vCPUs (AMD EPYC).", "relaxation of the lowest candidates by B3LYP-D4 in C-PCM water, in PySCF, 4 runs (25 atoms): 241 to 494 s each on 8 vCPUs (AMD EPYC, Intel Xeon).", "vibrations by B3LYP-D4 in C-PCM water, in PySCF, 8 runs (15 to 25 atoms): 158 to 1,013 s each on 16 vCPUs (AMD EPYC, Intel Xeon).", "search by a learned potential (OrbMol-v2) plus a model of solvation, 3 runs (10 to 15 atoms): 46 to 170 s each on 16 vCPUs (AMD EPYC, Intel Xeon).", "relaxation of the lowest candidates by B3LYP-D4 in C-PCM water, in PySCF, 5 runs (2 to 15 atoms): 12 to 201 s each on 4 vCPUs (AMD EPYC, Intel Xeon).", "vibrations by B3LYP-D4 in C-PCM water, in PySCF, 4 runs (2 to 11 atoms): 7 to 121 s each on 4 vCPUs (AMD EPYC, Intel Xeon).", "search by a learned potential (OrbMol-v2) plus a model of solvation, 2 runs (2 to 6 atoms): 11 to 99 s each on 4 vCPUs (AMD EPYC).", "def2-TZVPD single points in PySCF, in four functionals in SMD water, and in ωB97M-V also in C-PCM and a vacuum, 12 runs (2 to 25 atoms): 11 to 821 s each on 4 vCPUs (AMD EPYC, Intel Xeon)."]}